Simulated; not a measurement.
{"material": "Nb(110) on Ti-ended Ti₅Si₃(10−11) (Mn₅Si₃ structure)", "family": "metal films on silicides and a germanide", "design": {"metal": "Nb(110)", "substrate": "Ti5Si3(10-11):Ti"}, "interface": "Nb(110) on Ti-ended Ti₅Si₃(10−11) (Mn₅Si₃ structure)", "metal_structure": "bcc", "model": "A clean film on a clean face, at 0 K. It is strained to a common cell with at least six of its atoms to a layer, and never to a smaller one or a multiple of that, even where the two lattices match, so it usually meets the face at many different sites. The work of adhesion is the work to part them, or twice the metal's surface energy if that is less. The contact angle follows from it by the Young–Dupré equation.", "method": "r²SCAN+rVV10 with PAW at 450 eV, in the DFT code. The learned potential PET-MAD searched for the face's reconstruction and the film's placing, and DFT relaxed the lowest that it found, with the ceramic's lower half held and the film's outer layers rigid. There is no dipole correction. Each material's crystal and surface energy, and an insulator's band edges, were calculated once beforehand, and aren't among this design's timed runs.", "check_against_measurements": {"summary": "No measurement of wetting was found for these crystals, so the values are unchecked. On insulating oxides and halides, the same method's changes were 0.73 J/m² off, against 0.84 for predicting none.", "properties": {}}, "warnings": ["This face's ending names its highest atoms, or an ionic crystal's highest cation, which needn't make up its whole outer plane."], "work_of_adhesion_J_per_m2": 4.02, "work_to_part_J_per_m2": 4.02, "work_to_part_before_sides_relax_J_per_m2": 4.5, "work_to_part_by_PET_MAD_J_per_m2": 3.59, "given_back_as_sides_relax_J_per_m2": {"film": 0.32, "ceramic": 0.16}, "contact_angle_degrees": 52, "metal_surface_energy_J_per_m2": 2.48, "ceramic_surface_energy_mean_of_both_faces_J_per_m2": 2.6, "first_layer_above_highest_ceramic_atom_angstrom": 1.81, "first_layer_to_nearest_ceramic_atom": {"Nb–Ti": {"least_angstrom": 2.41, "mean_angstrom": 2.77, "film_atoms": 16, "film_atoms_near_the_least": 8, "near_means_within_angstrom": 0.35}, "Nb–Si": {"least_angstrom": 2.52, "mean_angstrom": 3.09, "film_atoms": 16, "film_atoms_near_the_least": 9, "near_means_within_angstrom": 0.35}}, "in_the_top_angstrom_of_a_cell_of_the_bare_face": "5 Ti and 2 Si", "area_angstrom2": 122.1, "film_principal_strains": [0.0414, -0.0461], "angle_as_laid_between_film_shortest_in_plane_bond_and_face_shortest_repeat_degrees": 20.2, "k_mesh": [4, 2, 1], "crystals": ["Ti₅Si₃ is indexed in P63/mcm, with a = 7.432 Å, c = 5.100 Å, as DFT relaxed it. It started from the Crystallography Open Database's entry 1541130, which PET-MAD relaxed first."], "structure_relaxed_by_PET_MAD": {"cell_angstrom": [[3.064, -6.771, 0.0], [14.963, 6.771, 0.0], [0.0, 0.0, 30.984]], "elements": ["Ti", "Ti", "Ti", "Ti", "Si", "Si", "Ti", "Ti", "Ti", "Ti", "Si", "Si", "Ti", "Ti", "Si", "Si", "Ti", "Ti", "Ti", "Ti", "Si", "Si", "Ti", "Ti", "Ti", "Ti", "Si", "Si", "Ti", "Ti", "Si", "Si", "Ti", "Ti", "Ti", "Ti", "Si", "Si", "Ti", "Ti", "Ti", "Ti", "Si", "Si", "Ti", "Ti", "Si", "Si", "Ti", "Ti", "Ti", "Ti", "Si", "Si", "Ti", "Ti", "Ti", "Ti", "Si", "Si", "Ti", "Ti", "Si", "Si", "Ti", "Ti", "Ti", "Ti", "Si", "Si", "Ti", "Ti", "Ti", "Ti", "Si", "Si", "Ti", "Ti", "Si", "Si", "Ti", "Ti", "Ti", "Ti", "Si", "Si", "Ti", "Ti", "Ti", "Ti", "Si", "Si", "Ti", "Ti", "Si", "Si", "Nb", "Nb", "Nb", "Nb", "Nb", "Nb", "Nb", "Nb", "Nb", "Nb", "Nb", "Nb", "Nb", "Nb", "Nb", "Nb", "Nb", "Nb", "Nb", "Nb", "Nb", "Nb", "Nb", "Nb", "Nb", "Nb", "Nb", "Nb", "Nb", "Nb", "Nb", "Nb", "Nb", "Nb", "Nb", "Nb", "Nb", "Nb", "Nb", "Nb", "Nb", "Nb", "Nb", "Nb", "Nb", "Nb", "Nb", "Nb", "Nb", "Nb", "Nb", "Nb", "Nb", "Nb", "Nb", "Nb", "Nb", "Nb", "Nb", "Nb", "Nb", "Nb", "Nb", "Nb"], "positions_angstrom": [[11.314, 4.188, 16.556], [5.314, -2.589, 16.51], [16.257, 4.006, 16.465], [10.249, -2.735, 16.316], [14.461, 0.038, 16.382], [5.187, -0.09, 16.211], [17.015, -0.506, 16.188], [7.779, -0.506, 16.308], [9.292, 2.13, 15.935], [3.316, -4.682, 15.794], [10.268, -0.252, 15.668], [1.505, -0.263, 15.908], [12.228, 1.492, 15.719], [6.348, -5.224, 15.669], [13.718, 3.696, 15.604], [7.8, -3.108, 15.869], [12.387, -1.46, 14.88], [3.35, -1.574, 14.786], [15.35, 1.844, 14.826], [6.29, 1.817, 14.769], [10.823, 3.297, 14.209], [4.899, -3.518, 14.136], [12.28, 5.535, 14.224], [6.368, -1.294, 14.202], [15.298, 4.866, 13.877], [9.298, -1.959, 13.827], [17.252, 0.506, 13.8], [8.293, 0.502, 13.902], [10.884, 0.845, 13.489], [1.827, 0.776, 13.529], [13.445, 0.449, 13.474], [4.423, 0.406, 13.464], [8.525, 2.855, 12.882], [2.577, -3.92, 12.84], [13.086, 2.894, 12.906], [7.153, -3.914, 12.863], [11.289, -1.442, 12.282], [2.272, -1.449, 12.26], [13.879, -1.828, 12.18], [4.872, -1.839, 12.155], [15.351, 0.846, 11.827], [6.348, 0.841, 11.843], [13.406, 5.198, 11.86], [7.454, -1.587, 11.842], [9.37, 0.173, 11.514], [0.366, 0.17, 11.491], [10.756, 2.413, 11.43], [4.818, -4.373, 11.446], [15.363, 3.892, 10.842], [9.413, -2.878, 10.842], [12.389, 0.508, 10.842], [3.375, 0.508, 10.842], [16.982, 1.991, 10.234], [7.968, 1.991, 10.234], [12.412, -2.539, 10.189], [3.399, -2.539, 10.189], [12.416, 3.558, 9.853], [6.466, -3.212, 9.853], [14.334, -0.794, 9.799], [5.32, -0.794, 9.799], [13.876, 6.239, 9.484], [7.926, -0.532, 9.484], [10.522, -0.913, 9.426], [1.508, -0.913, 9.426], [14.673, 1.546, 8.8], [5.66, 1.546, 8.8], [10.206, 1.57, 8.846], [4.256, -5.201, 8.846], [14.302, 3.977, 8.15], [8.352, -2.794, 8.15], [10.954, -3.182, 8.166], [1.94, -3.182, 8.166], [12.413, -0.475, 7.784], [3.4, -0.475, 7.784], [10.524, 3.932, 7.892], [4.575, -2.839, 7.892], [15.479, -1.081, 7.456], [6.465, -1.081, 7.456], [16.929, 1.095, 7.441], [7.916, 1.095, 7.441], [12.43, 2.54, 6.953], [6.48, -4.231, 6.953], [9.557, -0.859, 6.923], [0.543, -0.859, 6.923], [14.038, 0.689, 6.247], [5.025, 0.689, 6.247], [15.476, 2.793, 6.05], [6.462, 2.793, 6.05], [9.657, 2.32, 6.084], [3.708, -4.45, 6.084], [11.524, -2.214, 5.814], [2.51, -2.214, 5.814], [10.97, 4.899, 5.5], [5.021, -1.872, 5.5], [13.635, 4.437, 5.65], [7.685, -2.334, 5.65], [21.743, -6.261, 18.321], [21.492, -3.324, 18.463], [21.313, -0.482, 18.072], [24.203, -4.244, 18.4], [23.96, -1.122, 18.617], [23.768, 1.819, 17.973], [26.521, -2.122, 18.477], [26.344, 0.986, 18.493], [29.42, -2.892, 18.529], [28.856, -0.049, 18.192], [28.915, 2.791, 18.58], [31.474, -0.731, 18.565], [31.565, 2.257, 18.069], [31.075, 5.194, 18.504], [34.158, 1.413, 18.197], [18.803, -2.371, 18.774], [17.415, -0.542, 20.798], [20.3, -4.387, 20.789], [20.114, -1.379, 20.826], [22.937, -5.252, 20.769], [22.716, -2.292, 20.813], [22.485, 0.718, 20.677], [25.351, -3.126, 20.803], [25.126, -0.128, 20.809], [24.885, 2.808, 20.771], [27.788, -1.0, 20.795], [27.574, 1.928, 20.81], [30.4, -1.874, 20.85], [30.228, 1.097, 20.741], [29.997, 4.12, 20.812], [32.832, 0.321, 20.77], [32.59, 3.198, 20.787], [21.714, -6.286, 23.154], [21.5, -3.324, 23.154], [21.287, -0.362, 23.154], [24.137, -4.17, 23.154], [23.923, -1.208, 23.154], [23.709, 1.754, 23.154], [26.56, -2.054, 23.154], [26.346, 0.908, 23.154], [29.196, -2.901, 23.154], [28.982, 0.061, 23.154], [28.768, 3.024, 23.154], [31.618, -0.785, 23.154], [31.405, 2.177, 23.154], [31.191, 5.14, 23.154], [34.041, 1.331, 23.154], [18.864, -2.478, 23.154], [17.439, -0.573, 25.484], [20.289, -4.382, 25.484], [20.076, -1.42, 25.484], [22.926, -5.228, 25.484], [22.712, -2.266, 25.484], [22.498, 0.696, 25.484], [25.348, -3.112, 25.484], [25.134, -0.15, 25.484], [24.921, 2.812, 25.484], [27.771, -0.997, 25.484], [27.557, 1.966, 25.484], [30.407, -1.843, 25.484], [30.194, 1.119, 25.484], [29.98, 4.082, 25.484], [32.83, 0.273, 25.484], [32.616, 3.235, 25.484]]}, "structure_relaxed_by_DFT": {"cell_angstrom": [[3.064, -6.771, 0.0], [14.963, 6.771, 0.0], [0.0, 0.0, 30.984]], "elements": ["Ti", "Ti", "Ti", "Ti", "Si", "Si", "Ti", "Ti", "Ti", "Ti", "Si", "Si", "Ti", "Ti", "Si", "Si", "Ti", "Ti", "Ti", "Ti", "Si", "Si", "Ti", "Ti", "Ti", "Ti", "Si", "Si", "Ti", "Ti", "Si", "Si", "Ti", "Ti", "Ti", "Ti", "Si", "Si", "Ti", "Ti", "Ti", "Ti", "Si", "Si", "Ti", "Ti", "Si", "Si", "Ti", "Ti", "Ti", "Ti", "Si", "Si", "Ti", "Ti", "Ti", "Ti", "Si", "Si", "Ti", "Ti", "Si", "Si", "Ti", "Ti", "Ti", "Ti", "Si", "Si", "Ti", "Ti", "Ti", "Ti", "Si", "Si", "Ti", "Ti", "Si", "Si", "Ti", "Ti", "Ti", "Ti", "Si", "Si", "Ti", "Ti", "Ti", "Ti", "Si", "Si", "Ti", "Ti", "Si", "Si", "Nb", "Nb", "Nb", "Nb", "Nb", "Nb", "Nb", "Nb", "Nb", "Nb", "Nb", "Nb", "Nb", "Nb", "Nb", "Nb", "Nb", "Nb", "Nb", "Nb", "Nb", "Nb", "Nb", "Nb", "Nb", "Nb", "Nb", "Nb", "Nb", "Nb", "Nb", "Nb", "Nb", "Nb", "Nb", "Nb", "Nb", "Nb", "Nb", "Nb", "Nb", "Nb", "Nb", "Nb", "Nb", "Nb", "Nb", "Nb", "Nb", "Nb", "Nb", "Nb", "Nb", "Nb", "Nb", "Nb", "Nb", "Nb", "Nb", "Nb", "Nb", "Nb", "Nb", "Nb"], "positions_angstrom": [[11.356, 4.204, 16.498], [5.236, -2.621, 16.45], [16.437, 3.778, 16.284], [10.242, -2.775, 16.267], [14.438, 0.073, 16.344], [5.172, -0.102, 16.147], [17.012, -0.407, 16.146], [7.759, -0.495, 16.287], [9.299, 2.122, 15.899], [3.403, -4.789, 15.708], [10.248, -0.268, 15.658], [1.534, -0.39, 16.013], [12.222, 1.521, 15.688], [6.327, -5.251, 15.648], [13.805, 3.754, 15.681], [7.771, -3.11, 15.87], [12.364, -1.488, 14.858], [3.349, -1.594, 14.729], [15.303, 1.827, 14.735], [6.28, 1.812, 14.737], [10.794, 3.293, 14.171], [4.892, -3.547, 14.066], [12.273, 5.522, 14.208], [6.37, -1.325, 14.184], [15.29, 4.874, 13.835], [9.286, -1.955, 13.793], [17.218, 0.497, 13.735], [8.29, 0.496, 13.895], [10.874, 0.835, 13.471], [1.797, 0.731, 13.554], [13.424, 0.443, 13.462], [4.419, 0.409, 13.462], [8.508, 2.846, 12.858], [2.558, -3.925, 12.822], [13.074, 2.902, 12.917], [7.154, -3.922, 12.83], [11.283, -1.446, 12.268], [2.267, -1.457, 12.244], [13.872, -1.824, 12.165], [4.868, -1.837, 12.143], [15.344, 0.841, 11.817], [6.351, 0.837, 11.843], [13.409, 5.197, 11.86], [7.45, -1.595, 11.831], [9.359, 0.172, 11.504], [0.367, 0.17, 11.473], [10.763, 2.414, 11.44], [4.828, -4.375, 11.469], [15.363, 3.892, 10.842], [9.413, -2.878, 10.842], [12.389, 0.508, 10.842], [3.375, 0.508, 10.842], [16.982, 1.991, 10.234], [7.968, 1.991, 10.234], [12.412, -2.539, 10.189], [3.399, -2.539, 10.189], [12.416, 3.558, 9.853], [6.466, -3.212, 9.853], [14.334, -0.794, 9.799], [5.32, -0.794, 9.799], [13.876, 6.239, 9.484], [7.926, -0.532, 9.484], [10.522, -0.913, 9.426], [1.508, -0.913, 9.426], [14.673, 1.546, 8.8], [5.66, 1.546, 8.8], [10.206, 1.57, 8.846], [4.256, -5.201, 8.846], [14.302, 3.977, 8.15], [8.352, -2.794, 8.15], [10.954, -3.182, 8.166], [1.94, -3.182, 8.166], [12.413, -0.475, 7.784], [3.4, -0.475, 7.784], [10.524, 3.932, 7.892], [4.575, -2.839, 7.892], [15.479, -1.081, 7.456], [6.465, -1.081, 7.456], [16.929, 1.095, 7.441], [7.916, 1.095, 7.441], [12.43, 2.54, 6.953], [6.48, -4.231, 6.953], [9.557, -0.859, 6.923], [0.543, -0.859, 6.923], [14.038, 0.689, 6.247], [5.025, 0.689, 6.247], [15.476, 2.793, 6.05], [6.462, 2.793, 6.05], [9.657, 2.32, 6.084], [3.708, -4.45, 6.084], [11.524, -2.214, 5.814], [2.51, -2.214, 5.814], [10.97, 4.899, 5.5], [5.021, -1.872, 5.5], [13.635, 4.437, 5.65], [7.685, -2.334, 5.65], [21.722, -6.059, 18.294], [21.456, -3.243, 18.403], [21.357, -0.405, 18.06], [24.223, -4.178, 18.306], [24.025, -1.15, 18.5], [23.766, 1.812, 17.91], [26.592, -2.094, 18.4], [26.371, 1.011, 18.422], [29.402, -2.879, 18.476], [28.846, -0.01, 18.176], [28.883, 2.833, 18.486], [31.425, -0.71, 18.502], [31.547, 2.277, 18.022], [31.022, 5.253, 18.403], [34.1, 1.478, 18.155], [18.749, -2.162, 18.413], [17.394, -0.481, 20.661], [20.258, -4.298, 20.676], [20.066, -1.319, 20.688], [22.909, -5.176, 20.688], [22.716, -2.225, 20.705], [22.472, 0.755, 20.581], [25.337, -3.098, 20.706], [25.113, -0.097, 20.7], [24.874, 2.839, 20.692], [27.765, -0.951, 20.731], [27.547, 1.975, 20.726], [30.392, -1.823, 20.768], [30.244, 1.143, 20.65], [30.015, 4.159, 20.699], [32.81, 0.378, 20.69], [32.599, 3.289, 20.63], [21.697, -6.236, 23.018], [21.483, -3.274, 23.018], [21.27, -0.311, 23.018], [24.12, -4.12, 23.018], [23.906, -1.158, 23.018], [23.692, 1.805, 23.018], [26.542, -2.004, 23.018], [26.328, 0.958, 23.018], [29.179, -2.85, 23.018], [28.965, 0.112, 23.018], [28.751, 3.074, 23.018], [31.601, -0.734, 23.018], [31.388, 2.228, 23.018], [31.174, 5.19, 23.018], [34.024, 1.382, 23.018], [18.847, -2.427, 23.018], [17.422, -0.523, 25.348], [20.272, -4.331, 25.348], [20.058, -1.369, 25.348], [22.908, -5.178, 25.348], [22.694, -2.216, 25.348], [22.481, 0.747, 25.348], [25.331, -3.062, 25.348], [25.117, -0.1, 25.348], [24.904, 2.863, 25.348], [27.754, -0.946, 25.348], [27.54, 2.016, 25.348], [30.39, -1.792, 25.348], [30.176, 1.17, 25.348], [29.962, 4.132, 25.348], [32.813, 0.324, 25.348], [32.599, 3.286, 25.348]]}, "run_times": ["search of a film's placings with PET-MAD (160 atoms): 153 s on 16 vCPUs (Intel Xeon).", "r²SCAN+rVV10 relaxation of a slab, 5 runs (64 to 160 atoms): 98 to 1,584 s each on 16 vCPUs (AMD EPYC, Intel Xeon)."]}